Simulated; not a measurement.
{"material": "amorphous Zr₅₀N₃₅Ta₁₀Si₅", "nominal_atomic_percent": {"N": 35.0, "Si": 5.0, "Ta": 10.0, "Zr": 50.0}, "how_its_cells_were_made": "The learned potential PET-MAD-S 1.6 cooled 6 melts of about 100 atoms (starting temperature 4000 to 4400 K) at 90 to 260 K/ps, with its pressure corrected to DFT's, to 45% of their starting temperature, and then to 300 K in a few ps. VASP, in r²SCAN at one k-point, without spin, then relaxed each glass's atoms and volume at 0 K. Springs keep nitrogen atoms from pairing while a cell is hot, so a real melt might lose that nitrogen as gas. So fast a quench leaves more disorder than a real glass has, and the composition may really crystallise or unmix. A quench can leave far fewer Si–N bonds than a sputtered film has.", "cell": "Number 3 of 6. One cell's values scatter about the glass's.", "atoms_in_the_cell": {"N": 34, "Si": 5, "Ta": 10, "Zr": 49}, "structure": {"method": "A learned potential's quench, relaxed in r²SCAN by VASP.", "cubic_cell_side_angstrom": 11.475, "positions_angstrom": {"N": [[3.41, 5.65, 11.31], [10.06, 10.09, 7.74], [9.09, 4.55, 8.68], [11.09, 10.47, 3.08], [6.99, 0.92, 3.69], [1.55, 4.5, 1.66], [8.93, 4.49, 2.49], [2.98, 1.56, 8.57], [3.27, 6.02, 3.06], [4.41, 7.66, 8.7], [9.61, 8.46, 1.75], [11.07, 6.03, 3.54], [3.01, 8.25, 11.07], [4.87, 1.15, 5.74], [8.4, 3.31, 5.59], [7.52, 9.43, 6.06], [7.07, 10.9, 8.75], [1.17, 6.93, 7.56], [6.34, 5.46, 10.09], [6.18, 3.46, 1.95], [3.88, 10.16, 7.37], [2.84, 1.0, 3.72], [4.53, 7.12, 5.74], [6.94, 8.49, 10.13], [4.09, 4.01, 6.8], [7.26, 7.05, 7.47], [10.01, 7.51, 9.17], [1.8, 4.57, 8.99], [5.79, 1.97, 9.53], [6.36, 5.17, 5.68], [7.98, 2.98, 11.18], [3.56, 2.91, 11.35], [0.8, 2.95, 4.5], [10.88, 9.7, 10.51]], "Si": [[6.15, 6.76, 2.29], [6.31, 9.07, 3.09], [1.7, 8.99, 4.67], [4.38, 0.34, 1.36], [0.06, 1.75, 0.38]], "Ta": [[8.57, 1.43, 4.79], [9.89, 3.42, 10.31], [9.35, 2.56, 7.51], [8.41, 11.23, 7.13], [1.35, 9.49, 11.17], [1.09, 2.61, 8.56], [3.57, 9.51, 9.43], [0.17, 1.77, 6.26], [10.5, 7.64, 11.31], [1.95, 11.45, 7.71]], "Zr": [[4.34, 5.1, 4.79], [5.6, 2.29, 0.23], [7.11, 4.41, 3.77], [6.2, 8.95, 8.05], [3.0, 8.14, 6.85], [1.81, 10.74, 2.49], [6.29, 10.95, 5.14], [10.21, 4.02, 4.48], [0.27, 8.7, 8.51], [9.03, 9.72, 3.89], [2.12, 4.96, 6.92], [7.1, 3.72, 9.3], [1.74, 4.02, 11.06], [11.04, 5.62, 8.58], [9.12, 8.24, 6.99], [11.44, 6.99, 5.61], [8.98, 6.71, 3.02], [10.9, 4.94, 1.44], [8.98, 2.49, 1.58], [10.89, 0.23, 9.12], [7.05, 11.36, 1.91], [5.29, 5.92, 7.58], [8.3, 5.19, 6.71], [4.23, 4.68, 1.61], [2.64, 0.83, 10.79], [3.86, 7.91, 3.8], [7.45, 4.93, 0.7], [10.21, 10.56, 0.98], [5.9, 10.53, 10.63], [6.67, 7.42, 5.23], [8.86, 9.57, 9.64], [3.96, 3.37, 9.0], [4.99, 0.56, 8.07], [0.05, 8.21, 2.72], [8.04, 6.66, 9.5], [7.68, 8.47, 0.76], [2.89, 2.4, 5.54], [2.34, 2.34, 2.16], [7.98, 1.07, 9.95], [11.27, 10.39, 5.86], [4.23, 9.27, 1.17], [3.34, 11.0, 5.26], [5.13, 7.07, 10.83], [2.52, 6.62, 9.49], [2.23, 6.84, 1.15], [6.08, 2.97, 6.32], [1.51, 4.93, 3.75], [5.14, 2.0, 3.46], [11.1, 1.14, 3.44]]}}, "density": {"method": "The volume that VASP's r²SCAN gave after the learned potential's quench.", "known_error": "Against 31 measured amorphous metals it was 3% high on average, and its root-mean-square error in a change was 9%.", "g_per_cm3": 7.58}, "resistivity": {"method": "Calculated by the Kubo–Greenwood formula, in r²SCAN without spin, by our plane-wave PAW DFT code, at 500 eV on a shifted 3×3×3 mesh. The formula's delta function is broadened to a half-width of 0.1 eV at 1/e of its height. The conductivity is averaged over the axes. The structure is VASP's relaxed one, with no thermal motion, so the temperature enters only by the Fermi function. Spin–orbit coupling, localisation beyond the cell, and a real sample's impurities, voids and surfaces are left out.", "known_error": "It narrowly missed our bar on 93 measured amorphous metals with under 40% of Mn, Fe and Co. It was about 10% low on average, and the root-mean-square error of the logarithm was 26% (32% among films), against 53% for one constant. By a split made afterwards, the 71 that are based on transition metals give 21% against 28%, with 83% of clearly different pairs in the right order, where our bar is 85%. All ten that measure over 300 µΩ cm came out at 0.4 to 0.7 of that. Only one of the 93 held nitrogen, and none was a boride or phosphide of an early transition metal.", "cautions": ["Some of these results are doubtful; see the notes after them."], "at_300_k_microohm_cm": 290.0, "at_other_broadenings_microohm_cm": {"0.05 eV": 333.0, "0.2 eV": 269.0, "0.4 eV": 245.0}, "notes_on_the_results": {"cautions": ["In this cell, the program found no broadening at which the conductivity is level at 300 K.", "The ten checked alloys that were calculated at over 200 µΩ cm came out at 0.5 to 1.4 of their measured values, and mostly too low."]}}, "density_of_states": {"method": "Our sums over the same levels, in r²SCAN without spin, by our plane-wave PAW DFT code, each broadened by exp(−x²/s²) with s = 0.15 eV, and counting both spins.", "known_error": "It wasn't checked against measurements. A measured Sommerfeld coefficient is larger than the bare one, by the electrons' coupling to vibrations and spins.", "at_the_fermi_level_per_ev_and_atom": 0.42}, "run_times": ["r²SCAN ground state and Kubo–Greenwood sums in our DFT code (98 atoms): 194 s on 16 vCPUs (AMD EPYC)."]}